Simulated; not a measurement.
{"formula": "CaMoO4", "space_group": "I4_1/a", "property": "lattice thermal conductivity", "of": {"temperature_K": 300}, "method": {"name": "the phonons' Boltzmann equation with three-phonon, four-phonon and isotope scattering, and wave-like tunnelling between branches, on forces from r²SCAN", "program": "The DFT code, phono3py 4.13 and FourPhonon 1.3, with our own scripts for the force constants", "known_error": "In our test of r²SCAN near 300 K on 44 crystals that are bonded in three dimensions, it lay typically 13% above single crystals' measured values and 50% above polycrystals', and one in ten was off by a factor of 2."}, "notes": ["The conductivity is a mean over directions, for the perfect lattice as it is at 0 K, whether or not that survives to this temperature.", "The force constants were fitted to the forces in 118 randomly displaced supercells, with Born charges found by perturbation theory with r²SCAN.", "The strongest bonds set the cubic forces' share, which says little of a loosely held atom.", "The carriers' medians are weighted by the heat that each mode carries, and that of the free path needn't be the product of the other two. These medians follow whichever modes still carry the heat, so more scattering can raise them.", "Branches are counted from the lowest at each wavevector.", "The phonons' mesh has 810 wavevectors, and a listed mode's share of the heat is that of all its equivalent wavevectors together. The modes nearest Γ also stand for the longer waves that the mesh misses, so their shares, and those of the lowest frequencies, depend on the mesh.", "Tunnelling between branches is in the conductivity, and is left out of the shares of the heat and of the medians. Tunnelling isn't calculated again for any figure in grains, with one isotope or without four-phonon scattering.", "The grains' walls are taken to scatter every phonon.", "Wavevectors q are in the reciprocal axes of the conventional cell.", "The remaining notes are on the crystal's structure and ground state.", "In a wide-gap oxide of Ti, V, Nb, Ta, Mo or W, the gap in r²SCAN is typically 0 to 15% below the measured edge of absorption, by our tests."], "caution": "The crystal's structure or ground state is in some doubt; see the notes after the results.", "values": {"conductivity_W_per_m_K": 3.5, "conductivity_by_axis_W_per_m_K": {"a": 3.6, "b": 3.6, "c": 3.3}, "isotopically_pure_conductivity_W_per_m_K": 3.5, "conductivity_in_100_nm_grains_W_per_m_K": 2.9, "lattice_thermal_diffusivity_mm2_per_s": 1.5, "isochoric_heat_capacity_MJ_per_m3_K": 2.4, "heat_carriers": {"median_free_path_nm": 12, "median_speed_km_per_s": 2.8, "median_lifetime_ps": 4.1, "percent_of_heat_capacity_that_carries_half_the_heat": 1.6}, "frequency_below_which_heat_is_carried_cm-1": {"50%": 70, "90%": 285}, "percent_of_heat_by_frequency_cm-1": {"0 to 50": 31, "50 to 100": 36, "100 to 150": 11, "150 to 200": 6, "200 to 250": 4, "250 to 300": 4, "300 to 350": 2, "350 to 400": 2, "over 400": 5}, "percent_of_heat_by_branch": {"1": 22, "2": 25, "3": 22, "4": 4, "5": 2, "6": 2, "7 to 36": 23}, "modes_that_carry_the_most_heat": [{"branch": 3, "at": "q = (1/9, 0, 0)", "equivalent_wavevectors": 4, "frequency_cm-1": 42, "speed_km_per_s": 5.9, "lifetime_ps": 14, "percent_of_heat": 4.1}, {"branch": 3, "at": "q = (1/9, 0, 1/5)", "equivalent_wavevectors": 8, "frequency_cm-1": 50, "speed_km_per_s": 5.3, "lifetime_ps": 8.8, "percent_of_heat": 3.4}, {"branch": 2, "at": "q = (1/9, 1/9, 0)", "equivalent_wavevectors": 4, "frequency_cm-1": 30, "speed_km_per_s": 3.8, "lifetime_ps": 28, "percent_of_heat": 2.8}, {"branch": 3, "at": "q = (0, 0, 1/5)", "equivalent_wavevectors": 2, "frequency_cm-1": 31, "speed_km_per_s": 5.2, "lifetime_ps": 26, "percent_of_heat": 2.3}, {"branch": 2, "at": "q = (1/9, 0, 1/5)", "equivalent_wavevectors": 8, "frequency_cm-1": 31, "speed_km_per_s": 3.3, "lifetime_ps": 15, "percent_of_heat": 2.1}, {"branch": 2, "at": "q = (1/9, 0, 0)", "equivalent_wavevectors": 4, "frequency_cm-1": 22, "speed_km_per_s": 3.8, "lifetime_ps": 17, "percent_of_heat": 2.1}, {"branch": 1, "at": "q = (1/9, 0, 1/5)", "equivalent_wavevectors": 8, "frequency_cm-1": 26, "speed_km_per_s": 3.0, "lifetime_ps": 16, "percent_of_heat": 2.0}, {"branch": 1, "at": "q = (1/9, 0, 0)", "equivalent_wavevectors": 4, "frequency_cm-1": 21, "speed_km_per_s": 2.9, "lifetime_ps": 26, "percent_of_heat": 1.8}], "heat_capacity_weighted_anharmonic_linewidth_percent_of_frequency": 2.4, "cubic_forces_at_classical_thermal_displacements_percent_of_harmonic": 14, "four_phonon_percent_of_heat_carrying_phonons_scattering": 6, "tunnelling_percent_of_conductivity": 11}, "measured": ["The measured thermal conductivity of the lattice is 3.82 W/(m K), along c (quoted by Farley, thesis, 1973).", "The measured thermal conductivity of the lattice is 3.95 W/(m K), in the basal plane (quoted by Farley, thesis, 1973).", "Defects scatter too, so a real sample's value tends to lie below a perfect crystal's.", "Measured: thermal conductivity 3.97 W/(m K) (298 K).", "Measured: thermal conductivity 3.8 W/(m K) (tetragonal, along c, 300 K)."], "structure": {"origin_choice": 2, "cell": {"a": 5.226, "c": 11.383}, "sites": [["Ca", "4a", 0, 0.25, 0.125], ["Mo", "4b", 0, 0.25, 0.625], ["O", "16f", 0.1506, 0.0075, 0.7097]], "relaxed_in": "r²SCAN", "starting_structure": "a measured one from the Crystallography Open Database"}, "ground_state": {"method": "r²SCAN", "program": "dft", "energy_above_hull_meV_per_atom": 0, "magnetic_order": "none"}, "notes_on_the_results": {"notes": ["The conductivity would be 6% higher without four-phonon scattering, and unchanged in the relaxation-time approximation.", "Our own correction for the longest sound waves, which phono3py's mesh samples poorly, gives 10% of the conductivity.", "A separate calculation of its harmonic spectrum, by frozen waves, found no imaginary mode at its own wavevectors.", "The remaining notes are on the crystal's structure and ground state.", "Learned potentials relaxed some other structures of this formula and put them higher, and DFT didn't calculate them, so one may still be lower."]}, "run_times": {"this_property": ["Drawing of randomly displaced supercells: 2 s on 4 vCPUs (AMD EPYC).", "r²SCAN single point, 98 runs: from 8 s (36 atoms, 4 k-points) to 53 s (48 atoms, 2×2×2 k-mesh) on 4 vCPUs, summing to 45 min.", "r²SCAN single point, 24 runs: from 7 s (36 atoms, 18 k-points) to 28 s (60 atoms, 6 k-points) on 16 vCPUs, summing to 4.6 min.", "r²SCAN DFPT permittivity and Born charges with their ground state (12 atoms, 75 k-points): 57 s on 16 vCPUs (Intel Xeon).", "phono3py and FourPhonon, phonon Boltzmann transport with three-phonon scattering and randomly sampled four-phonon processes, after a fit of force constants to given forces (12 atoms, 810 three-phonon q-points): 2.9 min on 16 vCPUs (Intel Xeon).", "Together these used 5.2 vCPU-hours."]}}